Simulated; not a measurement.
{"formula": "CsAgCdF6", "space_group": "Imma", "property": "band gap", "method": {"name": "HSE06, without phonons or spin–orbit coupling, but for the values that name the coupling", "program": "dft", "known_error": "In our one test on a compound with trivalent Cu, Ag or Au, the mixed-valent AgO, HSE06's gap was a few tenths of an eV narrower than the measured one, though it often overstates other metals' gaps between d levels."}, "notes": ["If this gap lies between the filled and the empty d levels of Ag, excitations within that shell can absorb light far below it.", "Coordinates of k are in the reciprocal axes of the conventional cell."], "structure": {"cell": {"a": 7.119, "b": 8.535, "c": 10.438}, "sites": [["Cs", "4e", 0, 0.25, 0.6497], ["Ag", "4a", 0, 0, 0], ["Cd", "4c", 0.25, 0.25, 0.25], ["F", "4e", 0, 0.25, 0.1161], ["F", "4e", 0, 0.25, 0.3714], ["F", "16j", 0.1911, 0.0202, 0.869]], "relaxed_in": "r²SCAN", "starting_structure": "a calculated one from the Alexandria database"}, "values": {"band_gap_eV": 2.54, "gap_type": "indirect", "valence_top_at": "Γ", "conduction_bottom_at": "zone-boundary point k = (0, 0, 1)", "least_direct_gap_eV": 2.69, "least_direct_gap_at": "Γ", "band_gap_with_spin_orbit_eV": 2.54}, "ground_state": {"method": "r²SCAN", "program": "dft", "energy_above_hull_meV_per_atom": 72, "band_gap_eV": 1.0, "magnetic_order": "none"}, "notes_on_the_results": {"notes": ["Spin–orbit coupling doesn't change the gap in r²SCAN on this structure, and so is taken not to change HSE06's.", "In hindsight, the test on AgO probably shows no error of HSE06's."]}, "run_times": {"this_property": ["HSE06 single point (18 atoms, 4×4×4 k-mesh): 52 s on 16 vCPUs (Intel Xeon).", "r²SCAN+SOC single point with band energies (18 atoms, 48 k-points, with a search for the band edges over many further k-points): 20 s on 16 vCPUs (Intel Xeon).", "Together these used 19 vCPU-minutes.", "Of these, the runs added for a study of the band edges with spin–orbit coupling (methods run: r²SCAN+SOC) used 5.3 vCPU-minutes.", "A calculation may also rest on runs that weren't added for it."]}}